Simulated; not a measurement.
{"material": "amorphous SiO₂/largely crystalline HfO₂ with an oxide layer of 50% B and 50% Dy", "family": "dipole layers between amorphous silica and largely crystalline hafnia", "design": {"dopant": "B", "codopant": "Dy", "share": 50}, "added_cations_1e14_per_cm2": {"B": 3.63, "Dy": 3.63}, "method": "Learned potentials made this structure. NEP89 quenched the two films, and PET-MAD relaxed them, and then, with every mass set to 25 u, melted the middle of the stack at 5000 K, held it at 3200 K for 4.5 ps, cooled it to 1400 K in 9 ps and then to 100 K, and relaxed it. r²SCAN in our DFT code at 500 eV (PAW, Γ point, dipole correction) then relaxed it for up to 12 steps, towards 0.12 eV/Å. Atoms tagged 0 stayed where the potentials put them, and those tagged 2 moved as one body. The undoped stacks' and crystalline oxides' values were calculated beforehand in our DFT code, with the same PAW files. A threshold shift is the vacuum step of a blank, which is the same stack with a layer of HfO₂, less this stack's. The learned potential is poor for open 4f shells, so it melted Y in place of Dy, and only the DFT relaxation tells the two apart. There Dy is trivalent, with its 4f electrons held in the core, so their levels are left out of the gap.", "check_against_measurements": "This method missed its check: for six elements, differences between mean shifts were 0.32 V off, where 0.25 was allowed and predicting no change gives 0.44. That supports a large change's direction, and not its size. The other quantities are unchecked. No measured shift was compared for B. Measured with Dy alone, in other stacks: about −0.25 V from a 1 nm cap, of which an unknown share reached the interface (Van Elshocht et al., Journal of Vacuum Science and Technology B 27, 209, 2009).", "limits": "There is no silicon channel, gate metal or fixed charge, and the layer was put at the interface by hand. The potentials have no explicit long-range electrostatics. PET-MAD's energies favour large dipoles more than r²SCAN's do, so it probably exaggerates differences between layers. The slab's free faces can set its gap. The melt's height is fixed by an assumed volume for each oxide, which the added thickness mostly repeats.", "note": "This is one small glass. Its step scatters from glass to glass by 0.6 to 1.2 V, depending on the layer, so only the mean of many is a prediction. A state's shares are as our DFT code divides it among the atoms, and another division would give other shares.", "caution": "Some of these results are doubtful; see the notes after them.", "zero_of_the_shifts": "The blank only adds HfO₂ to HfO₂, which should shift nothing, yet its vacuum step lies 0.26 ± 0.05 V from that of the stack with no layer, for an unknown cause. So the zero of these shifts is unsure by about that much, and those from the blank were mostly more negative than the measured ones.", "threshold_shift_of_all_cells_V": {"mean": -0.361, "standard_error": 0.077, "cells": 128, "mean_from_the_stack_with_no_layer": -0.097}, "r2SCAN": {"vacuum_step_hafnia_less_silica_eV": -0.121, "slab_gap_eV": 3.844, "highest_filled_state_shares": {"O": 0.94, "Si": 0.0, "Hf": 0.06, "Dy": 0.0, "B": 0.0}, "lowest_empty_state_shares": {"O": 0.68, "Si": 0.28, "Hf": 0.01, "Dy": 0.03, "B": 0.01}, "threshold_shift_V": -1.472, "largest_force_left_eV_per_angstrom": 0.117, "dopants": {"B": {"effective_coordination_number": 2.63, "oxygen_bond_angstrom": 1.344, "share_of_its_oxygens_on_Si": 0.0, "share_of_its_oxygens_on_Hf": 0.73}, "Dy": {"effective_coordination_number": 5.44, "oxygen_bond_angstrom": 2.261, "share_of_its_oxygens_on_Si": 0.29, "share_of_its_oxygens_on_Hf": 0.53}}, "Si_O_Si_bridges": 45, "oxygens_on_one_Si": 6, "O_O_bonds": 0}, "structure_from_the_learned_potentials": {"cell_angstrom": [10.5, 10.5, 29.0], "elements": "O O O Si O Si O Si O O O Si Si O Si O Si O O Si O O O Si Si O O O Si Si O Si O Si O Si O Si O Si O O Si O Si O O O O Si O O O O O O O O O O Si O Si O Si O O O O O Si O O O O O Hf O Hf Hf Hf Hf O O O O Hf O O Hf O O Hf O O Hf O O Hf O O O Hf O O O O Hf O Hf Hf O O O Hf O Hf O Hf O Hf O O Hf O O O O O O O O O O Hf Hf O Hf O Hf O O Hf O O Dy O B O O O O Dy B O O B Dy O O O Dy B O", "tags": "00010110010111000001011011011100011010101001101101001010110000110101000111112111221121212222221222112111212122122211121211122221211211212212211211111111111111111111", "positions_angstrom": [[5.747, 2.725, 7.714], [1.735, 3.892, 5.745], [0.318, 4.396, 7.892], [6.342, 2.9, 9.184], [6.294, 5.914, 7.574], [3.675, 3.978, 10.774], [0.077, 4.708, 10.448], [0.259, 4.372, 6.264], [9.318, 0.576, 5.483], [4.042, 5.387, 11.467], [5.131, 6.697, 5.478], [9.331, 8.904, 10.996], [1.114, 4.835, 9.238], [0.952, 1.654, 12.063], [8.843, 1.992, 6.144], [10.344, 5.91, 5.861], [7.461, 5.685, 8.676], [9.013, 8.357, 6.123], [1.593, 8.544, 7.847], [6.756, 10.429, 10.308], [6.5, 4.325, 5.523], [5.641, 9.267, 9.86], [9.947, 9.994, 12.023], [5.953, 2.95, 6.125], [1.472, 7.949, 9.325], [6.523, 0.448, 11.807], [3.918, 0.04, 8.71], [9.153, 5.383, 12.385], [0.225, 5.297, 11.97], [4.258, 8.99, 9.055], [9.634, 3.344, 5.654], [9.035, 6.769, 6.325], [1.346, 0.962, 8.516], [1.719, 2.793, 12.91], [7.278, 0.546, 14.195], [6.416, 5.857, 5.944], [0.124, 8.414, 10.08], [2.049, 9.017, 6.365], [6.442, 2.862, 13.136], [10.226, 0.905, 8.547], [7.404, 6.25, 10.221], [4.352, 7.884, 7.817], [3.193, 3.701, 6.473], [1.597, 6.37, 9.12], [7.914, 6.306, 11.807], [0.735, 9.336, 5.507], [2.973, 8.413, 10.026], [6.813, 5.884, 12.904], [9.304, 1.963, 7.713], [7.214, 1.475, 12.877], [8.743, 6.346, 7.898], [9.842, 10.011, 7.82], [0.756, 8.852, 15.54], [4.4, 3.028, 5.56], [8.153, 9.61, 10.108], [3.531, 5.275, 6.954], [5.075, 3.342, 10.168], [2.463, 4.012, 9.698], [7.236, 1.981, 5.808], [2.794, 10.474, 6.472], [9.833, 9.723, 6.22], [7.792, 6.409, 5.37], [10.0, 1.077, 11.665], [8.767, 1.822, 12.391], [3.943, 6.858, 6.58], [9.844, 1.198, 10.066], [7.516, 4.09, 8.993], [0.807, 4.13, 12.939], [2.828, 7.73, 5.767], [3.059, 2.506, 7.595], [2.815, 0.906, 7.825], [6.828, 1.376, 9.513], [9.988, 4.566, 16.022], [4.607, 2.378, 17.377], [0.3, 2.636, 17.627], [4.23, 7.852, 17.767], [0.485, 5.521, 23.2], [2.438, 6.21, 15.742], [9.561, 4.199, 18.269], [0.678, 1.694, 19.482], [2.236, 8.185, 22.095], [7.484, 5.522, 23.2], [9.013, 0.428, 18.468], [1.276, 0.074, 18.511], [7.485, 6.774, 21.616], [9.967, 0.664, 15.847], [9.234, 8.185, 22.098], [2.075, 2.82, 20.007], [7.482, 4.05, 21.812], [5.731, 2.934, 22.102], [0.483, 9.3, 21.812], [9.232, 4.374, 23.627], [7.485, 0.269, 23.206], [7.482, 1.523, 21.624], [10.498, 7.958, 17.828], [0.484, 0.268, 23.206], [5.738, 9.622, 23.627], [2.234, 4.372, 23.629], [5.739, 3.93, 18.208], [6.263, 10.328, 19.103], [7.487, 9.303, 21.809], [5.758, 7.932, 19.87], [7.511, 6.625, 19.579], [5.427, 8.014, 15.492], [5.729, 1.566, 23.578], [4.329, 6.558, 14.034], [2.232, 6.814, 23.567], [0.318, 6.918, 19.537], [5.734, 6.817, 23.57], [3.983, 5.521, 23.198], [4.277, 6.347, 16.194], [3.98, 4.048, 21.81], [9.232, 9.62, 23.63], [9.235, 1.564, 23.578], [0.062, 2.619, 15.648], [8.53, 2.677, 15.347], [7.896, 0.814, 15.964], [2.231, 1.562, 23.58], [10.358, 9.884, 17.416], [5.731, 4.376, 23.624], [5.85, 9.038, 17.687], [4.136, 5.247, 17.972], [2.262, 7.478, 19.895], [2.232, 2.931, 22.105], [0.484, 6.773, 21.614], [3.984, 6.774, 21.614], [2.236, 9.619, 23.625], [9.18, 5.495, 19.754], [9.236, 6.815, 23.572], [9.111, 8.006, 20.029], [5.895, 5.414, 19.673], [0.484, 1.521, 21.623], [5.646, 4.833, 15.628], [7.662, 4.627, 17.642], [9.232, 2.934, 22.104], [4.149, 6.693, 19.474], [3.981, 1.522, 21.622], [5.737, 8.185, 22.095], [9.281, 2.733, 19.819], [3.986, 0.269, 23.205], [3.988, 9.301, 21.811], [7.229, 7.461, 17.653], [7.452, 1.29, 19.52], [0.484, 4.048, 21.812], [8.069, 9.238, 16.481], [3.208, 7.439, 12.253], [3.186, 3.109, 12.162], [5.567, 1.51, 17.148], [1.713, 2.407, 14.478], [5.666, 0.271, 16.548], [2.073, 9.042, 13.412], [8.626, 6.943, 15.758], [7.847, 4.836, 15.256], [1.399, 9.005, 14.455], [6.086, 2.78, 19.828], [6.913, 1.996, 17.478], [5.021, 7.851, 14.162], [5.152, 4.569, 13.335], [8.608, 7.778, 11.879], [0.638, 5.462, 18.196], [4.936, 8.593, 13.082], [0.469, 6.55, 16.21], [8.033, 7.853, 16.541], [1.176, 6.562, 12.112]]}, "structure_after_r2SCAN": {"cell_angstrom": [10.5, 10.5, 29.0], "elements": "O O O Si O Si O Si O O O Si Si O Si O Si O O Si O O O Si Si O O O Si Si O Si O Si O Si O Si O Si O O Si O Si O O O O Si O O O O O O O O O O Si O Si O Si O O O O O Si O O O O O Hf O Hf Hf Hf Hf O O O O Hf O O Hf O O Hf O O Hf O O Hf O O O Hf O O O O Hf O Hf Hf O O O Hf O Hf O Hf O Hf O O Hf O O O O O O O O O O Hf Hf O Hf O Hf O O Hf O O Dy O B O O O O Dy B O O B Dy O O O Dy B O", "tags": "00010110010111000001011011011100011010101001101101001010110000110101000111112111221121212222221222112111212122122211121211122221211211212212211211111111111111111111", "positions_angstrom": [[5.747, 2.725, 7.714], [1.735, 3.892, 5.745], [0.318, 4.396, 7.892], [6.392, 2.865, 9.166], [6.294, 5.914, 7.574], [3.751, 3.982, 10.691], [0.177, 4.619, 10.461], [0.259, 4.372, 6.264], [9.318, 0.576, 5.483], [4.151, 5.388, 11.356], [5.131, 6.697, 5.478], [9.363, 8.889, 11.018], [1.158, 4.821, 9.22], [1.033, 1.636, 11.951], [8.843, 1.992, 6.144], [10.344, 5.91, 5.861], [7.461, 5.685, 8.676], [9.013, 8.357, 6.123], [1.593, 8.544, 7.847], [6.786, 10.422, 10.288], [6.5, 4.325, 5.523], [5.667, 9.269, 9.825], [9.991, 9.989, 12.026], [5.953, 2.95, 6.125], [1.489, 7.943, 9.325], [6.529, 0.52, 11.749], [3.918, 0.04, 8.71], [9.262, 5.356, 12.373], [0.335, 5.228, 11.975], [4.274, 8.996, 9.045], [9.634, 3.344, 5.654], [9.035, 6.769, 6.325], [1.346, 0.962, 8.516], [1.842, 2.729, 12.825], [7.464, 0.39, 14.069], [6.416, 5.857, 5.944], [0.149, 8.403, 10.09], [2.049, 9.017, 6.365], [6.591, 2.822, 13.226], [10.226, 0.905, 8.547], [7.464, 6.248, 10.216], [4.352, 7.884, 7.817], [3.193, 3.701, 6.473], [1.589, 6.368, 9.1], [8.002, 6.263, 11.799], [0.735, 9.336, 5.507], [2.996, 8.4, 10.002], [6.908, 5.772, 12.858], [9.304, 1.963, 7.713], [7.314, 1.434, 12.862], [8.743, 6.346, 7.898], [9.842, 10.011, 7.82], [0.963, 8.683, 15.328], [4.4, 3.028, 5.56], [8.176, 9.581, 10.136], [3.531, 5.275, 6.954], [5.142, 3.284, 10.16], [2.55, 4.04, 9.606], [7.236, 1.981, 5.808], [2.794, 10.474, 6.472], [9.833, 9.723, 6.22], [7.792, 6.409, 5.37], [10.061, 1.062, 11.638], [8.835, 1.837, 12.327], [3.943, 6.858, 6.58], [9.838, 1.173, 10.052], [7.516, 4.09, 8.993], [0.889, 4.043, 12.949], [2.828, 7.73, 5.767], [3.059, 2.506, 7.595], [2.815, 0.906, 7.825], [6.888, 1.332, 9.429], [10.164, 4.402, 15.852], [4.798, 2.237, 17.155], [0.522, 2.489, 17.447], [4.421, 7.714, 17.582], [0.712, 5.35, 22.987], [2.63, 6.01, 15.55], [9.758, 4.043, 18.069], [0.918, 1.532, 19.282], [2.463, 8.014, 21.882], [7.711, 5.351, 22.987], [9.234, 0.293, 18.201], [1.508, -0.093, 18.3], [7.712, 6.603, 21.403], [10.216, 0.51, 15.641], [9.461, 8.014, 21.885], [2.305, 2.661, 19.789], [7.71, 3.879, 21.599], [5.958, 2.763, 21.889], [0.71, 9.129, 21.599], [9.46, 4.203, 23.414], [7.713, 0.098, 22.993], [7.709, 1.352, 21.411], [10.728, 7.787, 17.613], [0.711, 0.097, 22.993], [5.966, 9.451, 23.414], [2.461, 4.201, 23.417], [5.935, 3.784, 18.008], [6.545, 10.169, 18.876], [7.714, 9.132, 21.596], [5.979, 7.781, 19.659], [7.722, 6.49, 19.378], [5.665, 7.903, 15.342], [5.956, 1.395, 23.365], [4.49, 6.512, 13.9], [2.459, 6.643, 23.355], [0.541, 6.754, 19.318], [5.961, 6.646, 23.357], [4.21, 5.35, 22.985], [4.448, 6.235, 16.052], [4.208, 3.877, 21.597], [9.459, 9.449, 23.417], [9.463, 1.393, 23.365], [0.28, 2.469, 15.497], [8.748, 2.499, 15.199], [8.136, 0.648, 15.832], [2.458, 1.391, 23.368], [10.598, 9.716, 17.212], [5.958, 4.205, 23.411], [6.061, 8.888, 17.478], [4.321, 5.106, 17.794], [2.478, 7.318, 19.686], [2.459, 2.76, 21.892], [0.711, 6.602, 21.402], [4.211, 6.603, 21.402], [2.464, 9.448, 23.412], [9.378, 5.344, 19.528], [9.464, 6.644, 23.359], [9.337, 7.853, 19.807], [6.121, 5.263, 19.459], [0.711, 1.35, 21.41], [5.794, 4.727, 15.478], [7.851, 4.438, 17.411], [9.459, 2.762, 21.891], [4.367, 6.545, 19.286], [4.208, 1.352, 21.41], [5.964, 8.014, 21.883], [9.498, 2.568, 19.61], [4.213, 0.098, 22.992], [4.216, 9.13, 21.598], [7.424, 7.285, 17.431], [7.685, 1.155, 19.312], [0.711, 3.877, 21.6], [8.283, 9.062, 16.275], [3.37, 7.393, 12.171], [3.264, 3.107, 12.054], [5.754, 1.358, 16.944], [1.948, 2.259, 14.349], [5.845, 0.118, 16.358], [2.213, 9.054, 13.185], [8.81, 6.763, 15.537], [8.01, 4.64, 15.073], [1.564, 8.933, 14.24], [6.3, 2.623, 19.615], [7.104, 1.838, 17.276], [5.229, 7.78, 14.031], [5.228, 4.48, 13.272], [8.675, 7.742, 11.897], [0.845, 5.298, 17.978], [5.121, 8.536, 12.957], [0.644, 6.37, 16.001], [8.226, 7.677, 16.324], [1.308, 6.477, 12.096]]}, "notes_on_the_results": {"known_limit": "Where our DFT code holds a lanthanide's 4f shell in the core, it uses pslibrary's PAW files with an added f projector. That projector was set by agreement with VASP, so a repeat in VASP isn't wholly independent. "}, "run_times": ["melt and quench of 2 cells with the learned potential PET-MAD, 64 runs (164 atoms): 2,063 to 5,415 s each on 4 vCPUs (AMD EPYC, Intel Xeon).", "r²SCAN relaxation in our DFT code, 128 runs (164 atoms): 121 to 945 s each on 16 vCPUs (AMD EPYC, Intel Xeon).", "HSE06 single point in our DFT code, 4 runs (164 atoms): 488 to 1,310 s each on 16 vCPUs (AMD EPYC, Intel Xeon)."]}